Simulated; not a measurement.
{"formula": "ZnSbF5", "space_group": "C2/c", "property": "refractive index and optical absorption", "method": {"name": "r²SCAN by independent particles, moved to HSE06's gap, without excitons, local fields, phonons or spin–orbit coupling", "program": "dft", "known_error": "In our tests on 54 crystals with direct gaps over 1.2 eV, it missed the refractive index measured below the gap by 3% on average, while Abbe numbers were about a quarter too high, and absorption near the edge was often only half the measured."}, "notes": ["If p, d or f levels of Sb form a band edge, spin–orbit coupling mixes them, which can brighten a weak or forbidden transition, though not one that parity forbids, and can shrink the spread between polarisations.", "The onsets rest on HSE06's gap, which is too narrow in such halides, and leave out excitons, which lower a real edge and so take back part of that error. In our tests on five, that gap lay from 1.5 eV under the measured edge of absorption to 0.3 above it.", "Coordinates of k are in the reciprocal axes of the conventional cell.", "The remaining notes are on the crystal's structure and ground state.", "The gap of a halide in r²SCAN is typically 25 to 35% too narrow, by our tests."], "caution": "The crystal's structure or ground state is in some doubt; see the notes after the results.", "values": {"refractive_index_at_long_wavelengths": 1.61, "electronic_permittivity": 2.61, "refractive_index_at_589_nm": 1.64, "refractive_index_at_589_nm_by_polarisation": {"along b": 1.6, "at 23° from a": 1.64, "at 43° from c": 1.67}, "birefringence_at_long_wavelengths": 0.065, "birefringence_at_589_nm": 0.069, "abbe_number": 40, "onset_of_direct_absorption_at_1_per_μm_eV": 5.89, "onset_above_band_gap_eV": 0.0, "onset_of_direct_absorption_at_10_per_μm_eV": 6.03, "direct_absorption_at_589_nm_per_μm": 0, "efficiency_of_an_ideal_solar_cell_0.5_μm_thick_by_direct_absorption_percent": 0.0}, "structure": {"cell": {"a": 8.247, "b": 6.887, "c": 7.644, "beta": 109.52}, "sites": [["Zn", "4a", 0, 0, 0], ["Sb", "4e", 0, 0.4947, 0.25], ["F", "4e", 0, 0.0602, 0.25], ["F", "8f", 0.051, 0.3044, 0.5881], ["F", "8f", 0.2511, 0.0619, 0.0832]], "relaxed_in": "r²SCAN", "starting_structure": "a calculated one from the Alexandria database"}, "ground_state": {"method": "r²SCAN", "program": "dft", "energy_above_hull_meV_per_atom": 64, "magnetic_order": "none"}, "notes_on_the_results": {"notes": ["Every transition is moved up by 1.08 eV, which makes the least direct gap 5.89 eV, as in HSE06. That is also its band gap.", "The transition across r²SCAN's least direct gap, at the zone-boundary point k = (0.5, 0.5, 0), is weak: its Kane energy 2|p|²/m is 0.41 eV, as a mean over polarisations. The first transition at that point whose mean Kane energy is 1 eV or more lies 0.61 eV higher.", "Some polarisation reaches 1 per μm at 5.89 eV, and at 6.12 eV all of them do, a spread of 0.22 eV. The first polarisation lies at 12° from c and the last along b, 90° apart.", "Up to 13 eV, the mean ε₂, smoothed by 0.1 eV, has peaks of 2.8 at 6.7 eV and 3.4 at 8.1 eV.", "The remaining notes are on the crystal's structure and ground state.", "Another structure of this formula, one from the Materials Project in space group P2_1/c, lies 28 meV per atom below the crystal."]}, "run_times": {"this_property": ["HSE06 single point with band energies (14 atoms, 30 k-points, bands at 5 k-points): 14 s on 16 vCPUs (AMD EPYC).", "r²SCAN single point with independent-particle optics (14 atoms, 96 k-points, 48-point k-mesh for the optics, 106 bands, k·p interpolation between the k-points): 49 s on 4 vCPUs (AMD EPYC).", "r²SCAN single point with independent-particle optics (14 atoms, 96 k-points, 1 k-point for the optics, 28 empty bands): 21 s on 4 vCPUs (AMD EPYC).", "Together these used 8.4 vCPU-minutes."]}}